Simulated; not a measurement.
{"formula": "As8Te9", "space_group": "R-3m", "property": "Seebeck coefficient against doping and temperature", "of": {"carriers": "electrons"}, "method": {"name": "Boltzmann equation at a constant relaxation time, on r²SCAN's bands with spin–orbit coupling and without rVV10", "program": "The DFT code and BoltzTraP2 26.3.1", "known_error": "In our tests on six undoped semimetals at 300 K, it had the wrong sign in four, and missed the measured coefficients by 9 to 177 μV/K. In later tests with the DFT code on ScAs and WSi₂, whose bands overlap by over 1 eV, it had the right signs, and missed their small coefficients by up to 7 μV/K. In our tests on 18 doped crystals with gaps under 1 eV in r²SCAN, it missed 76 measured coefficients by 24 μV/K in the median, and nine in ten by under 100. Our checks add no k-points between the lines that a note describes, so a value can occasionally be off by several times what they show, above all where many bands cross near an edge, as in a supercell."}, "notes": ["Each mass is that of one parabolic band with as many electrons and the same conductivity or Seebeck coefficient. Those are of the electrons alone, and count the undoped crystal's own among them.", "The values without an axis are for grains of all orientations side by side.", "While one sign of carrier conducts, the coefficient depends on how the relaxation time changes with energy, and not on its length. The second set of values has scattering in proportion to the density of states, which in doped crystals missed measurements by more, nearly always falling short, and sometimes had the wrong sign. Among undoped semimetals it had the measured sign in CoSi, NbP, NbAs, TaAs and ScAs, but on r²SCAN's bands not in Fe₂VAl.", "The highest power factor is sought among the dopings of 10¹⁷ to 10²¹ per cm³ that give the coefficient the carriers' own sign, and leave the Fermi level within 0.5 eV of the overlap.", "Doping only moves the Fermi level in the static crystal's bands, which is crude at 10²¹ per cm³. Phonon drag and polarons are left out, and whether the crystal can be so doped or so heated isn't calculated."], "caution": "Some of these results are doubtful; see the notes after them.", "structure": {"cell": {"a": 4.025, "c": 98.852}, "sites": [["As", "6c", 0, 0, 0.1202], ["As", "6c", 0, 0, 0.1729], ["As", "6c", 0, 0, 0.3521], ["As", "6c", 0, 0, 0.4159], ["Te", "3a", 0, 0, 0], ["Te", "6c", 0, 0, 0.0664], ["Te", "6c", 0, 0, 0.232], ["Te", "6c", 0, 0, 0.2984], ["Te", "6c", 0, 0, 0.4697]], "relaxed_in": "r²SCAN+rVV10", "starting_structure": "a guess, made by putting other elements into another crystal's structure, and relaxing or resizing it with learned potentials"}, "values": {"net_doping_per_cm3": [1e+18, 1e+19, 1e+20, 1e+21], "seebeck_coefficient_microvolt_per_K": {"300 K": [-29, -63, -96, null], "600 K": [-21, -32, -102, null], "900 K": [-36, -41, null, null]}, "seebeck_coefficient_with_scattering_by_density_of_states_microvolt_per_K": {"300 K": [-2, -12, -63, null], "600 K": [-10, -15, -56, null], "900 K": [-12, -14, -32, null]}, "seebeck_coefficient_by_axis_microvolt_per_K": {"a": {"300 K": [-33, -66, -99, -36], "600 K": [-25, -36, -105, -73], "900 K": [-38, -44, -90, -99]}, "c": {"300 K": [-5, -35, -68, null], "600 K": [null, null, null, null], "900 K": [null, null, null, null]}}, "conductivity_over_relaxation_time_1e18_per_ohm_m_s": {"300 K": [3.0, 3.2, 7.7, null], "600 K": [6.9, 6.9, 9.1, null], "900 K": [11, 11, 12, null]}, "conductivity_over_relaxation_time_by_axis_1e18_per_ohm_m_s": {"a": {"300 K": [4.0, 4.3, 11, 67], "600 K": [9.2, 9.2, 12, 63], "900 K": [14, 15, 16, 57]}, "c": {"300 K": [1.1, 1.1, 2.2, null], "600 K": [2.3, 2.2, 2.5, null], "900 K": [null, null, null, null]}}, "undoped_seebeck_coefficient_microvolt_per_K": {"300 K": -25, "600 K": -19, "900 K": -35}, "undoped_seebeck_coefficient_with_scattering_by_density_of_states_microvolt_per_K": {"300 K": 0, "600 K": -9, "900 K": -12}, "undoped_seebeck_coefficient_by_axis_microvolt_per_K": {"a": {"300 K": -28, "600 K": -24, "900 K": -38}, "c": {"300 K": -1, "600 K": null, "900 K": null}}, "undoped_conductivity_over_relaxation_time_1e18_per_ohm_m_s": {"300 K": 3.0, "600 K": 6.9, "900 K": 11}, "undoped_conductivity_over_relaxation_time_by_axis_1e18_per_ohm_m_s": {"a": {"300 K": 4.0, "600 K": 9.2, "900 K": 14}, "c": {"300 K": 1.0, "600 K": 2.3, "900 K": null}}, "undoped_carriers_of_each_sign_per_cm3": {"300 K": 1.6e+19, "600 K": 4.9e+19, "900 K": 9.6e+19}, "fermi_level_above_the_conduction_band_bottom_eV": {"300 K": [0.01, 0.02, 0.08, 0.34], "600 K": [0.0, 0.01, 0.07, 0.31], "900 K": [0.0, 0.0, 0.05, 0.28]}, "conductivity_mass_in_electron_masses": {"300 K": [0.26, 0.27, 0.38, null], "600 K": [0.39, 0.39, 0.43, null], "900 K": [0.47, 0.48, 0.49, null]}, "seebeck_mass_in_electron_masses": {"300 K": [0.7, 0.72, 0.82, null], "600 K": [0.82, 0.83, 0.85, null], "900 K": [0.95, 0.95, null, null]}, "highest_power_factor_over_relaxation_time_1e10_W_per_m_K2_s": {"300 K": null, "600 K": null, "900 K": null}, "doping_at_that_power_factor_per_cm3": {"300 K": null, "600 K": null, "900 K": null}, "seebeck_coefficient_at_that_power_factor_microvolt_per_K": {"300 K": null, "600 K": null, "900 K": null}, "with_a_coefficient_of_at_least_100_microvolt_per_K": {"highest_power_factor_over_relaxation_time_1e10_W_per_m_K2_s": {"300 K": null, "600 K": null}, "doping_at_that_power_factor_per_cm3": {"300 K": null, "600 K": null}, "seebeck_coefficient_at_that_power_factor_microvolt_per_K": {"300 K": null, "600 K": null}}, "overlap_of_these_bands_eV": 0.01}, "ground_state": {"method": "r²SCAN+rVV10", "program": "dft", "energy_above_hull_meV_per_atom": 31, "magnetic_order": "none"}, "notes_on_the_results": {"notes": ["The undoped crystal's own electrons and holes change the coefficient by 10 μV/K or more up to 10¹⁹ per cm³ at 300 K, up to 10²⁰ at 600 K and up to 10²⁰ at 900 K, and the second set's often at heavier doping and lower temperature too. Those values hang on the overlap, and on giving electrons and holes the same relaxation time. r²SCAN can close a real gap. HSE06 gives these bands no gap.", "The bands have an overlap of 0.01 eV, against an overlap of 0.26 eV without spin–orbit coupling. A narrow gap or an overlap can change much with the method, and these results with it.", "The sums count the calculated bands' states within 1.2 eV of the band edges, with BoltzTraP2's limit on the Fermi function's argument (fd._FD_XMAX) set to 60. For the second set, our script finds the mean squared velocity at each energy in bins of 0.005 meV, on up to eight randomly shifted k-meshes.", "BoltzTraP2 interpolated the bands from 1,435 k-points that symmetry leaves distinct, and misses further points near the edges by about 3 meV. The crystal's lattice planes lie up to 33.0 Å apart, so each k-point near a band edge was put on a line of 16 across the zone, at right angles to those planes. As a check, the sums were repeated with lines of half as many, and with a Fourier series that is smoother from one line to the next, and on a coarser mesh of the interpolated bands, each time with other random shifts. That changes the given tables of Seebeck coefficients and conductivities by 5% or less, with a coefficient's size taken as at least 86 μV/K and at most 500. Any that it changes by over 5%, or doesn't give, is null, as is an axis's coefficient wherever its conductivity is. So is any mass or power factor that rests on one, or itself changes by over 10%, or whose best doping isn't settled.", "If the real crystal has a gap, even HSE06 may leave it too narrow or closed, since the structure was relaxed without one, which can move the bonds that set it.", "The undoped values hang on the overlap, and the coefficient above all on the assumption that electrons and holes have the same relaxation time.", "The remaining notes are on the crystal's structure and ground state.", "Learned potentials relaxed some other structures of this formula and put them higher, and DFT didn't calculate them, so one may still be lower."]}, "run_times": {"this_property": ["r²SCAN single point (17 atoms, 49 k-points): 14 s on 4 vCPUs (AMD EPYC).", "r²SCAN single point (17 atoms, 256 k-points): 14 s on 16 vCPUs (AMD EPYC).", "r²SCAN single point with band energies, 3 runs (17 atoms, 100 k-points): from 8 s (bands at 11 k-points) to 18 s (bands at 60 k-points) on 16 vCPUs (AMD EPYC), summing to 37 s.", "r²SCAN+SOC single point with band energies, 4 runs (17 atoms, 100 k-points): from 47 s (bands at 14 k-points) to 1.9 min (bands at 142 k-points) on 16 vCPUs (AMD EPYC), summing to 5.8 min.", "r²SCAN+SOC single point with band energies, 8 runs (17 atoms, 100 k-points, bands at 142 k-points): 95 s to 4.4 min each on 16 vCPUs (Intel Xeon), summing to 21 min.", "BoltzTraP2, band interpolation and Boltzmann transport, 2 runs (17 atoms, 19 bands, 1,435 irreducible k-points): 2.8 to 3.3 min each on 16 vCPUs (AMD EPYC).", "BoltzTraP2, band interpolation and Boltzmann transport, 2 runs (17 atoms, 19 bands): 21 s (723 irreducible k-points) and 2.3 min (1,435 irreducible k-points) on 4 vCPUs (Intel Xeon).", "Together these used 9.2 vCPU-hours."]}}